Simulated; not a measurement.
{"formula": "Sr2PtBiN", "space_group": "P4/mmm", "property": "plasma frequency and Fermi velocity", "method": {"name": "r²SCAN+rVV10", "program": "The DFT code and BoltzTraP2 26.3.1", "known_error": "In our tests on 28 metals, its plasma frequencies missed the measured ones by 13% in the median and were mostly too high, most of all in the magnets Fe and FeSn, at 1.7 and 2.6 times the measured."}, "notes": ["BoltzTraP2 interpolated the bands from 405 irreducible k-points. The sums over the Fermi surface are at 300 K, without spin–orbit coupling. The plasma frequency is Drude's, unscreened. All electrons are taken to have one mean free path λ, which isn't calculated. Correlations that make electrons heavier are left out."], "caution": "Some of these results are doubtful; see the notes after them.", "values": {"plasma_frequency_eV": 4.82, "rms_fermi_velocity_1e5_m_per_s": 9.19, "resistivity_times_mean_free_path_1e-16_ohm_m2": 19.7, "lowest_plasma_frequency_eV": 1.38, "highest_plasma_frequency_eV": 8.11, "resistivity_times_mean_free_path_along_best_axis_1e-16_ohm_m2": 7.05, "resistivity_times_mean_free_path_along_worst_axis_1e-16_ohm_m2": 187}, "structure": {"cell": {"a": 5.723, "c": 3.774}, "sites": [["Sr", "2e", 0, 0.5, 0.5], ["Pt", "1a", 0, 0, 0], ["Bi", "1c", 0.5, 0.5, 0], ["N", "1b", 0, 0, 0.5]], "relaxed_in": "r²SCAN+rVV10", "starting_structure": "a calculated one from the Alexandria database"}, "ground_state": {"method": "r²SCAN+rVV10", "program": "dft", "energy_above_hull_meV_per_atom": 55, "magnetic_order": "none"}, "notes_on_the_results": {"notes": ["The plasma frequency is 1.38 eV in the ab plane and 8.11 along c, with a root mean square of 4.82. On their own k-mesh, these sums have 0.26 states per eV and atom at the Fermi level.", "The resistivity times λ is 187 × 10⁻¹⁶ Ω m² in the ab plane and 7.05 along c, with a harmonic mean of 19.7.", "Its free electrons move almost only along one direction. Such a metal often opens a gap by a Peierls distortion, which needs a larger cell or less symmetry than the relaxation allows."]}, "run_times": {"this_property": ["r²SCAN+rVV10 single point with band energies, 2 runs (5 atoms, 350 k-points): 9 s (bands at 70 k-points) and 14 s (bands at 165 k-points) on 4 vCPUs (AMD EPYC).", "r²SCAN+rVV10 single point with band energies, 3 runs (5 atoms, 350 k-points): from 6 s (bands at 405 k-points) to 8 s (bands at 320 k-points) on 16 vCPUs (AMD EPYC), summing to 21 s.", "BoltzTraP2, band interpolation and Boltzmann transport, 3 runs (5 atoms, 3 bands): from 6 s (165 irreducible k-points) to 7 s (70 irreducible k-points) on 4 vCPUs, summing to 19 s.", "Together these used 8.4 vCPU-minutes."]}}